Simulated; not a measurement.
{"formula": "YSc2P3", "space_group": "Immm", "property": "plasma frequency and Fermi velocity", "method": {"name": "r²SCAN", "program": "The DFT code and BoltzTraP2 26.3.1", "known_error": "In our tests on 28 metals, its plasma frequencies missed the measured ones by 13% in the median and were mostly too high, most of all in the magnets Fe and FeSn, at 1.7 and 2.6 times the measured."}, "notes": ["BoltzTraP2 interpolated the bands from 290 irreducible k-points. The sums over the Fermi surface are at 300 K, without spin–orbit coupling. The plasma frequency is Drude's, unscreened. All electrons are taken to have one mean free path λ, which isn't calculated. Correlations that make electrons heavier are left out."], "structure": {"cell": {"a": 3.847, "b": 5.467, "c": 11.537}, "sites": [["Y", "2a", 0, 0, 0], ["Sc", "4i", 0, 0, 0.3344], ["P", "2d", 0.5, 0, 0.5], ["P", "4j", 0.5, 0, 0.1751]], "relaxed_in": "r²SCAN", "starting_structure": "a calculated one from the Alexandria database"}, "values": {"plasma_frequency_eV": 2.34, "rms_fermi_velocity_1e5_m_per_s": 6.71, "resistivity_times_mean_free_path_1e-16_ohm_m2": 61.5, "lowest_plasma_frequency_eV": 2.32, "highest_plasma_frequency_eV": 2.36, "resistivity_times_mean_free_path_along_best_axis_1e-16_ohm_m2": 60.4, "resistivity_times_mean_free_path_along_worst_axis_1e-16_ohm_m2": 62.6}, "ground_state": {"method": "r²SCAN", "program": "dft", "energy_above_hull_meV_per_atom": 31, "magnetic_order": "none"}, "notes_on_the_results": {"notes": ["The plasma frequency is 2.36 eV along a, 2.33 along c and 2.32 along b, with a root mean square of 2.34. On their own k-mesh, these sums have 0.094 states per eV and atom at the Fermi level.", "The resistivity times λ is 60.4 × 10⁻¹⁶ Ω m² along a, 61.6 along b and 62.6 along c, with a harmonic mean of 61.5."]}, "run_times": {"this_property": ["r²SCAN single point with band energies (6 atoms, 360 k-points, bands at 110 k-points): 7 s on 4 vCPUs (AMD EPYC).", "r²SCAN single point with band energies, 2 runs (6 atoms, 360 k-points): 7 s (bands at 320 k-points) and 9 s (bands at 290 k-points) on 16 vCPUs (Intel Xeon).", "BoltzTraP2, band interpolation and Boltzmann transport, 2 runs (6 atoms, 5 bands): 7 s (110 irreducible k-points) and 7 s (290 irreducible k-points) on 4 vCPUs (AMD EPYC).", "Together these used 5.7 vCPU-minutes."]}}